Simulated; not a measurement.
{"formula": "MnSn3", "space_group": "Cmce", "property": "magnetic ground state among collinear orders", "method": {"name": "r²SCAN", "program": "dft", "known_error": "On metals of V to Ni other than oxides and halides in our tests, it told rightly whether a magnet has a net moment or is an antiferromagnet in 82 of 96, made strong magnets' net moments 14% too large on average, and gave moments to 13 of 22 that have no magnetic order. Its competing phases and elements may have used any of our builds. Put on one zero, their energies agreed within 0.13 meV per atom in nine of ten, but about one magnetic run in fifty ended in another state."}, "notes": ["The moments are spins alone, and a site's is that within a sphere whose radius is about 0.4 of its atom's shortest bond.", "The values with spin–orbit coupling rest on a further run, with no atom moved and the spins started along c. All the others leave it out.", "r²SCAN puts grey tin, the reference for Sn, about 0.1 eV per atom too far below white tin, the metal (against the real difference in Mehl et al., arXiv:2010.07168). So a metal's formation energy can be about 0.1 eV too high for each Sn atom, as our fit to measured intermetallics also finds, with a wide scatter. That changes its energy above the hull only where elemental Sn is a competing phase.", "Plain r²SCAN's moments in the antiferromagnetic metals that we tested were about right where the measured ones are large, but 1 to 2 μB too high where those are about 2 μB or less. Plain r²SCAN also gives moments, small or large, to many metals that have no magnetic order."], "caution": "Some of these results are doubtful; see the notes after them.", "structure": {"cell": {"a": 18.506, "b": 6.426, "c": 6.488}, "sites": [["Mn", "8d", 0.082, 0, 0], ["Sn", "8f", 0, 0.1646, 0.3324], ["Sn", "16g", 0.1697, 0.256, 0.752]], "relaxed_in": "r²SCAN", "starting_structure": "a guess, made by putting other elements into another crystal's structure, and relaxing or resizing it with learned potentials"}, "values": {"magnetic_order": "antiferromagnetic", "kind_of_order_is_decided_in_this_method": true, "net_moment_μB_per_formula_unit": 0.0, "site_moments_μB": {"Mn": [3.65, -3.65]}, "with_spin_orbit": {"sizes_of_spin_moments_μB": {"Mn": 3.64}}, "without_it_on_the_same_k_points": {"sizes_of_spin_moments_μB": {"Mn": 3.64}}, "list_of_orders": [{"order": "spins opposed in none of the Mn–Mn pairs at 2.86 Å, none at 4.60 Å, none at 7.10 Å and all at 7.14 Å", "energy_meV_per_magnetic_atom": -8.8}, {"order": "the ground state's order (spins opposed in all of the Mn–Mn pairs at 2.86 Å, all at 4.60 Å, all at 7.10 Å and half at 7.14 Å)", "energy_meV_per_magnetic_atom": -2.5}, {"order": "parallel spins", "energy_meV_per_magnetic_atom": 0}, {"order": "spins opposed in none of the Mn–Mn pairs at 2.86 Å, half at 4.60 Å, all at 7.10 Å and half at 7.14 Å", "energy_meV_per_magnetic_atom": 15.5}]}, "ground_state": {"method": "r²SCAN", "program": "dft", "energy_above_hull_meV_per_atom": 73}, "notes_on_the_results": {"notes": ["By their coarse meshes of k-points, the list's energies can be several meV off.", "Spins are opposed in all of the Mn–Mn pairs at 3.04 Å. The spins form (110) layers 1.0 to 2.0 Å apart, two up and two down.", "This is the lowest state found from 15 collinear starts. The list's distances and energies, per Mn, are from rougher runs with fewer k-points, on the structure relaxed from parallel spins. With the two compared states relaxed and with the full k-points, this state lies 34 meV per Mn below parallel spins. The order that is lowest in the list ends 34 meV per Mn above this one. The list leaves out further states, from +19.9 up.", "This order ends lower than in the list, after a relaxation that strains the crystal by up to 1.3% and shifts atoms by up to 0.08 Å."]}}